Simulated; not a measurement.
{"step": "[CH3][N]1[SiH]2[N]([CH3])[C]12[CH3]* → [CH3][N]1[Si]2[N]([CH3])[C]12[CH3]* + H*", "face": "Co(0001)", "about": "Part of a network of reactions for the thermal atomic layer deposition of Co on itself. The slab was cut from the crystal at rev-vdW-DF2's lattice (a = 2.478, c = 4.003 Å), and is 6.0 Å thick, with its lowest 50% of atoms held. It's a magnet in rev-vdW-DF2, with up to 1.7 μB on an atom, and the learned potentials that proposed its structures take no spin. In rev-vdW-DF2's tests of this slab with Cl, CO and an adatom, a finer k-mesh than the energies' moved an energy of adsorption by up to 0.02 eV (1.2%), a wider cell (where the site was the same) by 0.01 eV (0.7%), and more held layers by 0.02 eV (0.9%), where the percentages are of those energies' mean size. r²SCAN+rVV10 makes the clean slab a stronger magnet than rev-vdW-DF2 does (1.80 μB an atom against 1.67), and can stand apart on it: counted from CH₄ and H₂, it puts a C atom 0.67 eV higher, against at most 0.13 on the pure metals without spin.", "method": "Plane-wave PAW DFT in our DFT code. rev-vdW-DF2 made the structures and vibrations, from starts that learned potentials proposed, and r²SCAN+rVV10, optB88-vdW and RPBE are single points on those structures. optB88-vdW is close kin to rev-vdW-DF2, so their agreement shows little, and RPBE has no dispersion, so it binds large fragments too weakly. A star marks what is adsorbed. Each fragment is alone in its cell on a clean face, where a film that grows is crowded and rough. Energies are electronic, with no zero-point energy unless they say so. The slab is Co64, with its lowest 32 atoms held, in a cell of 0.85 nm² by 25 Å, with a dipole correction. Its k-mesh is 2×2 shifted for structures and 3×3 shifted for energies, which are extrapolated from a Gaussian smearing of 0.2 eV. Each energy had a search for lower electronic states. rev-vdW-DF2's also tested for a magnet, and the other methods have spin only where it found one. Wavenumbers are with the slab held still, so by the reduced mass the stretch of a bond to one of its atoms is too low, by up to about half where that atom is much the lighter. Reactants and products are each at their lowest found, and apart, from runs that aren't among those timed here. For a metal complex that any cycle doses, a whole silane, H2, O2, O3 and N2O, that is only among the forms in which it lands from the gas. Free molecules and solids were relaxed in rev-vdW-DF2 too, in cells and meshes of their own, and each method has one cutoff for them and the slab. Atoms count as bonded within 1.22 times the sum of their covalent radii plus 0.1 Å, and hollows of different stacking aren't told apart.", "search": "The learned potential PET-MAD began 36 scans and 80 guesses with the bonds half made, and refined the lowest, which it also tried at 24 other places. Another learned potential climbed from 32 copies of the lowest tops. DFT tried 3 of the lowest paths, and a lower one may exist. Moves between sites and conformers are taken to be faster than the step. One calculator jumped between all these structures, which is the likely cause of any warning on its trajectory's energy.", "known_errors": ["Against 15 barriers of small molecules on Ru, Rh, Ir and NiAl, derived from measurements (three are those of functionals that match molecular beams, one of them RPBE), the mean absolute error was 0.41 eV (46% of the mean size) in rev-vdW-DF2, 0.50 (55%) in r²SCAN+rVV10, 0.35 (39%) in optB88-vdW and 0.16 (18%) in RPBE. On average rev-vdW-DF2 put the 7 from the gas 0.56 eV (77%) too low, the 5 splittings on the surface 0.29 eV (31%) too low and the 3 recombinations 0.28 eV (22%) too high. In rev-vdW-DF2, 29 differences between them of over 0.2 eV (0.87 on average) were 58% off, and 86% had the right sign. So rev-vdW-DF2 missed our pass mark (0.2 eV and 25%, with differences under 50% off and 85% right in sign). RPBE met it. Trends between faces are barely tested. No measured case had a halogen, a precursor or a large ligand, or was on Mo or a silicide.", "A random 162 steps were searched again on PET-MAD alone, about three times as hard and from another seed. In rev-vdW-DF2 its top was over 0.1 eV lower (about 14% of a typical barrier) in 24, and that much higher in 11. Only 10 of the lower ones were converged saddles that lead to the products, and those were at most 0.5 eV lower.", "As a test of the program alone, VASP made r²SCAN+rVV10 single points on the same structures for 1099 steps of smaller fragments without spin. Its barriers differed from our DFT code's by a mean 0.004 eV (0.6% of their mean size), and by at most 0.03."], "outcome": "The top is a saddle that was converged on DFT's forces, with a negative curvature along its mode. DFT relaxations from its two sides gave the structures before and after it. Those could stop at 0.05 eV/Å, so either may be a shelf and no true minimum.", "top_above_the_reactants_eV": {"rev-vdW-DF2": 0.0, "r²SCAN+rVV10": 0.04, "optB88-vdW": 0.01, "RPBE": 0.01, "range": "0.04 eV, of values near zero (0.04 eV without RPBE)"}, "top_above_the_free_molecule_eV": {"rev-vdW-DF2": -3.41, "r²SCAN+rVV10": -3.67, "optB88-vdW": -3.32, "RPBE": -2.27, "range": "1.40 eV, 44% of their mean size (0.35 eV without RPBE)", "signs": "agree"}, "reaction_energy_eV": {"rev-vdW-DF2": -0.24, "r²SCAN+rVV10": -0.23, "optB88-vdW": -0.24, "RPBE": -0.26, "range": "0.03 eV, 12% of their mean size (0.01 eV without RPBE)", "signs": "agree"}, "rates": {"about": "By transition-state theory, at kT/h over the highest in free energy of the top and the two sides, with no tunnelling, diffusion or count of equivalent paths. Where two fragments meet, a constant is per site, and is to be multiplied by both coverages. The adsorbate's atoms vibrate harmonically on a rigid slab, with imaginary modes and those under 50 cm⁻¹ raised to that, which understates the entropy of what is loosely bound.", "°C": [200, 300, 400], "forward": "In every method its free energy only falls, so it's at the theory's ceiling of kT/h, about 1e13 per s.", "backward": {"rev-vdW-DF2_zero_point_change_to_the_top_eV": -0.04, "rev-vdW-DF2_prefactor_over_the_top_at_300_°C_per_s": "1.1e+13", "log10_rate_constant_per_s": {"rev-vdW-DF2": [10.3, 10.9, 11.3], "r²SCAN+rVV10": [10.5, 11.0, 11.4], "optB88-vdW": [10.4, 10.9, 11.3], "RPBE": [10.1, 10.7, 11.1], "range": [0.4, 0.3, 0.3], "range_without_RPBE": [0.2, 0.1, 0.1]}}, "from_the_gas": {"about": "Of an ideal gas that is trapped at every collision, and then either leaves or takes this step, on 15 sites a nm².", "collisions_per_site_and_s_at_10_Pa": [7600.0, 6900.0, 6300.0], "log10_chance_per_collision": {"rev-vdW-DF2": [0.0, 0.0, 0.0], "r²SCAN+rVV10": [0.0, 0.0, 0.0], "optB88-vdW": [0.0, 0.0, 0.0], "RPBE": [0.0, 0.0, 0.0], "range": [0.0, 0.0, 0.0], "range_without_RPBE": [0.0, 0.0, 0.0]}}}, "in_rev-vdW-DF2": {"apart": {"[CH3][N]1[SiH]2[N]([CH3])[C]12[CH3]*": "Si to 4 Co; H to 1 Co", "[CH3][N]1[Si]2[N]([CH3])[C]12[CH3]*": "Si to 4 Co", "H*": "H to 3 Co"}, "along_the_path": {"before": {"eV_against_the_top_on_the_structures_mesh": 0.0, "parting_Si6–H7_Å": 1.78, "bonded": "Si to 4 Co; H to 1 Co"}, "top": {"eV_against_the_top_on_the_structures_mesh": 0.0, "parting_Si6–H7_Å": 1.97, "bonded": "Si to 4 Co; H to 1 Co"}, "after": {"eV_against_the_top_on_the_structures_mesh": -0.21, "parting_Si6–H7_Å": 2.85, "bonded": "Si to 3 Co; H to 3 Co"}}, "at_the_top": {"bonds_to_the_slab_Å": {"Si6–Co(s)": [2.17, 2.19, 2.79, 2.81], "H7–Co(s)": [1.54]}, "own_bonds_Å": {"C1–N5": 1.44, "N5–Si6": 1.86, "Si6–N8": 1.86, "N8–C9": 1.44, "N5–C13": 1.34, "Si6–C13": 2.32, "N8–C13": 1.34, "C13–C14": 1.49}, "bader_charge_e": 0.47, "bader_charges_e": {"C1": 0.36, "N5": -1.4, "Si6": 1.55, "N8": -1.4, "C9": 0.36, "C13": 0.99, "C14": 0.02}, "work_function_eV": {"clean": 5.21, "with_it": 2.84}, "d_band_centre_of_the_bonded_atoms_when_clean_eV": -1.39, "moment_of_the_cell_μB": {"clean": 106.89, "with_it": 105.14}, "largest_move_of_a_slab_atom_Å": 0.11, "wavenumbers_cm-1": "329i 25 27 39 54 58 80 90 127 157 165 171 243 256 270 293 315 554 560 593 596 794 920 1008 1062 1087 1109 1130 1139 1272 1351 1383 1400 1420 1422 1431 1433 1438 1440 1516 1534 1717 2901 2904 2949 2958 2964 2976 2979 3001 3055", "structure_Å": "C1 0.00 0.00 3.68; H2 -0.73 -0.27 4.46; H3 1.01 -0.26 4.03; H4 -0.21 -0.61 2.79; N5 -0.11 1.39 3.31; Si6 -0.11 2.45 1.79; H7 -2.06 2.43 1.50; N8 -0.09 3.53 3.31; C9 0.01 4.93 3.66; H10 1.02 5.19 4.02; H11 -0.74 5.21 4.41; H12 -0.18 5.52 2.75; C13 -0.02 2.46 4.11; C14 0.19 2.44 5.58; H15 1.15 1.96 5.82; H16 -0.60 1.85 6.07; H17 0.19 3.46 6.00; Co(s) -0.11 0.30 -0.01; Co(s) -1.44 2.44 0.08; Co(s) 1.17 2.44 0.01; Co(s) -0.12 4.59 0.00"}}, "doubts": ["Some of these results are doubtful; see the notes after them."], "notes_on_the_results": {"doubts": ["On PET-MAD the molecule broke as it landed in 99 of 112 tries, so it probably also has a faster way to split than this one."]}, "run_times": ["a search for a fragment's poses with the learned potential PET-MAD (81 atoms): 1,669 s on 16 vCPUs (AMD EPYC).", "a search for a step's saddles with the learned potential PET-MAD (81 atoms): 2,611 s on 16 vCPUs (Intel Xeon).", "rev-vdW-DF2 search for a saddle and its ends in our DFT code, with the learned potential PET-MAD choosing the steps, 3 runs (81 atoms): 440 to 6,314 s each on 16 vCPUs (AMD EPYC, Intel Xeon).", "rev-vdW-DF2 relaxation of a slab in our DFT code (64 atoms): 82 s on 16 vCPUs (Intel Xeon).", "rev-vdW-DF2 single point on a slab in our DFT code, with a search for lower electronic states, 3 runs (64 to 81 atoms): 125 to 431 s each on 16 vCPUs (AMD EPYC, Intel Xeon).", "r²SCAN+rVV10 single point on a slab in our DFT code, with a search for lower electronic states, 2 runs (64 to 81 atoms): 301 to 642 s each on 16 vCPUs (AMD EPYC, Intel Xeon).", "optB88-vdW single point on a slab in our DFT code, with a search for lower electronic states, 2 runs (64 to 81 atoms): 136 to 373 s each on 16 vCPUs (AMD EPYC, Intel Xeon).", "RPBE single point on a slab in our DFT code, with a search for lower electronic states, 2 runs (64 to 81 atoms): 103 to 295 s each on 16 vCPUs (AMD EPYC, Intel Xeon).", "searches for saddles and their ends with a learned potential, and not DFT (81 atoms): 25 s on one shared H100.", "rev-vdW-DF2 relaxation of a held top in our DFT code, with the learned potential PET-MAD choosing the steps, 2 runs (81 atoms): 228 to 298 s each on 16 vCPUs (Intel Xeon).", "rev-vdW-DF2 force constants of an adsorbate by finite differences in our DFT code, 3 runs (81 atoms): 961 to 1,393 s each on 16 vCPUs (AMD EPYC)."]}